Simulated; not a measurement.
{"formula": "Tl5I2Br3", "space_group": "C2/m", "property": "spin–orbit splittings at the band edges", "method": {"name": "r²SCAN with spin–orbit coupling", "program": "dft", "known_error": "In our tests on 11 semiconductors with no atom heavier than tellurium, r²SCAN's split-off energies were typically 5% under the measured ones (in Carrier and Wei, arXiv:cond-mat/0403409), while its gaps are usually too narrow, and its spin splittings have had only one test against measurement (Sakano et al., arXiv:1205.3005)."}, "notes": ["The bands, and so the gap, were made self-consistent with spin–orbit coupling, with no atom moved.", "The crystal has an inversion, which with time reversal keeps every level twofold, so no band's spins are split.", "Coordinates of k are in the reciprocal axes of the conventional cell.", "The remaining notes are on the crystal's structure and ground state.", "Without spin–orbit coupling, the gap in r²SCAN+rVV10 of a halide of Tl or Pb is typically about 10% too narrow.", "With spin–orbit coupling a gap in r²SCAN+rVV10 is usually too narrow, so it needn't be nearer the real one than the gap without."], "structure": {"cell": {"a": 17.116, "b": 4.635, "c": 11.994, "beta": 126.41}, "sites": [["Tl", "2a", 0, 0, 0], ["Tl", "4i", 0.0963, 0, 0.4216], ["Tl", "4i", 0.2878, 0, 0.1976], ["I", "4i", 0.3458, 0, 0.7376], ["Br", "2d", 0, 0.5, 0.5], ["Br", "4i", 0.1166, 0, 0.8651]], "relaxed_in": "r²SCAN+rVV10", "starting_structure": "a calculated one from the Alexandria database"}, "values": {"r²SCAN_gap_without_the_coupling_eV": 2.32, "r²SCAN_gap_with_the_coupling_eV": 2.07, "valence_top_at": "zone-boundary point k = (1, 0, −0.5)", "conduction_bottom_at": "zone-boundary point k = (1, 0, −0.5)", "valence_spin_splitting_meV": 0, "valence_spin_splitting_coefficient_α_eV_Å": 0, "conduction_spin_splitting_meV": 0, "conduction_spin_splitting_coefficient_α_eV_Å": 0}, "ground_state": {"method": "r²SCAN+rVV10", "program": "dft", "energy_above_hull_meV_per_atom": 41, "magnetic_order": "none"}, "notes_on_the_results": {"notes": ["Without the coupling, neither edge is a threefold level that lies clear of the other bands, so no split-off energy is given."]}, "run_times": {"this_property": ["r²SCAN single point, 2 runs (10 atoms): 12 s (24 k-points) and 28 s (120 k-points) on 4 vCPUs (Intel Xeon).", "r²SCAN single point with band energies (10 atoms, 24 k-points, bands at 76 k-points): 13 s on 16 vCPUs (Intel Xeon).", "r²SCAN single point with band energies, 2 runs (10 atoms, 24 k-points): 15 s (bands at 11 k-points) and 21 s (bands at 22 k-points) on 4 vCPUs (Intel Xeon).", "r²SCAN+SOC single point with band energies (10 atoms, 24 k-points, with a search for the band edges over many further k-points): 24 s on 16 vCPUs (Intel Xeon).", "Together these used 15 vCPU-minutes."]}}